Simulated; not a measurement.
{"material": "amorphous As₂₃Te₆₈S₉", "family": "selector and phase-change alloys", "design": {"base": "Te", "second": "S", "second_percent": 9, "third": "As", "third_percent": 23, "fourth": null, "fourth_percent": 0}, "nominal_atomic_percent": {"As": 23.0, "S": 9.0, "Te": 68.0}, "method": "One cell of this glass, which learned potentials quenched from the melt and DFT then relaxed. One cell's values scatter about the glass's. The melts were cooled under a load, which was chosen to bring six trial glasses near their measured densities. So fast a quench leaves more disorder than a real glass has, and the composition may really crystallise or unmix. VASP then calculated the cells in r²SCAN+rVV10 at one k-point, without spin. A cell counts as relaxed if no force is over 0.15 eV/Å. A learned potential proposes how the ions follow a strain or a field, and directions in which it slides are pinned. That can leave one cell's modulus a fifth too high. The moduli are Voigt's averages, an upper bound. Neighbours are counted within 0.4 Å of the sum of their covalent radii but not across four-membered rings, and their means are over the atoms. The mean bond length averages each kind of bond's median. The formation energy is from the elements' crystals and molecules, whose runs had their own cutoff and k-meshes, with no correction. The electrons' responses are plain r²SCAN's. The spectrum is of independent electrons on a finer mesh, with the empty bands raised by HSE06's shift. Tauc's line is fitted where α is 100,000 to 400,000 per cm. The index is at 1550 nm, from that spectrum alone. The index leaves out the defects' absorption, below the Tauc gap or under 0.25 eV in r²SCAN. A nearly gapless cell's index can be a fifth from the others'.", "check_against_measurements": {"summary": "Against measurements on chalcogenide films and glasses, this method's mean error, and its root-mean-square error in a change, were: density 3% low and 4% (32 cases, and 1 with no value); Young's modulus 14% low and 20% (32 cases); index 7% high and 11% (18 cases); dielectric constant κ 4% high and 24% (8 cases, and 2 with no value); Tauc gap 22% low and 29% (27 cases). Over amorphous materials of all sorts, they were 1% high and 2% for 50 bond lengths, and 1% high and 13% for 53 coordination numbers. Between like materials the Tauc gap did no better than predicting no change. There were too few cases to judge dielectric constant κ. No formation energy or thermal conductivity was compared.", "properties": {"density": {"bar": "met", "least_change_taken_as_resolved": "10%"}, "Young's modulus": {"bar": "missed, with an error in a change of 20%, against a bar of 13% and 44% for predicting no change", "least_change_taken_as_resolved": "22%"}, "refractive index": {"bar": "missed, with an error in a change of 11%, against a bar of 3.5% and 22% for predicting no change", "least_change_taken_as_resolved": "13%"}, "mean bond length": {"bar": "missed, with an error in a change of 2.7% among films, against a bar of 2% and 22% for predicting no change", "least_change_taken_as_resolved": "4%"}, "mean coordination number": {"bar": "missed, with an error in a change of 13% (15% among films), against a bar of 10% and 69% for predicting no change", "least_change_taken_as_resolved": "17%"}}, "failed": {"Tauc gap, between like materials": "an error in a change of 29%, against a bar of 9% and 24% for predicting no change"}}, "atoms_in_the_cell": {"As": 24, "S": 9, "Te": 70}, "density_g_per_cm3": 5.324, "youngs_modulus_gpa": 19.863, "mean_coordination": 2.408, "mean_bond_length_angstrom": 2.682, "formation_energy_ev_per_atom": 0.103, "refractive_index": 4.649, "tauc_gap_ev": 0.478, "bulk_modulus_gpa": 15.016, "shear_modulus_gpa": 7.762, "hse06_gap_between_levels_at_gamma_ev": 0.283, "failures": ["It gave no response to a field. Its gap in r²SCAN is under 0.25 eV, which is too narrow for a finite field."], "structure_from_the_learned_potential": {"cubic_cell_side_angstrom": 14.868, "positions_angstrom": {"As": [[7.013, 11.149, 3.92], [0.457, 11.33, 0.793], [3.708, 13.515, 7.875], [2.669, 9.94, 8.586], [6.672, 7.81, 7.034], [6.145, 14.402, 2.123], [14.738, 14.73, 13.904], [10.13, 2.758, 4.05], [5.247, 7.374, 9.038], [3.057, 5.232, 5.166], [2.906, 7.58, 7.919], [9.709, 5.215, 4.1], [9.545, 10.035, 5.793], [3.815, 4.751, 1.719], [13.047, 5.015, 4.148], [12.373, 14.644, 4.236], [11.942, 12.559, 12.841], [12.258, 0.715, 10.932], [4.347, 9.211, 11.878], [10.525, 12.333, 6.127], [5.771, 5.059, 4.262], [5.71, 2.589, 4.555], [7.948, 13.464, 3.594], [2.503, 8.861, 2.151]], "S": [[11.426, 5.445, 2.618], [11.273, 10.464, 7.159], [11.67, 14.849, 12.949], [2.215, 10.02, 0.232], [5.492, 9.46, 9.929], [8.58, 8.04, 8.178], [12.199, 12.45, 4.591], [12.06, 3.314, 5.271], [2.082, 5.248, 3.117]], "Te": [[8.514, 4.387, 9.865], [12.125, 12.49, 10.127], [14.717, 12.456, 12.516], [9.923, 0.819, 9.477], [4.927, 3.734, 10.688], [3.93, 14.328, 3.611], [9.314, 11.258, 0.735], [8.12, 7.108, 10.516], [0.836, 4.301, 6.418], [3.364, 11.214, 5.351], [10.557, 9.008, 3.558], [4.268, 7.288, 0.861], [12.376, 7.024, 5.96], [7.22, 6.652, 13.504], [6.828, 5.16, 6.655], [13.668, 9.145, 4.501], [6.065, 11.288, 6.368], [7.31, 14.269, 6.004], [11.35, 9.242, 12.808], [8.606, 2.047, 6.099], [4.008, 1.328, 14.415], [10.975, 0.201, 1.951], [12.877, 4.322, 9.619], [3.983, 6.031, 12.014], [7.758, 5.575, 2.355], [10.509, 4.679, 8.033], [4.651, 11.007, 2.697], [1.519, 5.97, 10.494], [13.164, 2.753, 0.135], [14.646, 6.798, 7.77], [1.026, 0.447, 6.011], [5.592, 13.818, 9.741], [1.776, 9.258, 11.006], [13.666, 9.056, 9.34], [6.298, 1.506, 8.909], [0.563, 1.612, 12.074], [3.274, 2.126, 3.5], [0.685, 11.384, 3.453], [14.124, 14.561, 8.045], [0.98, 6.493, 14.346], [3.428, 1.188, 7.317], [7.699, 8.421, 3.078], [3.289, 7.908, 5.344], [12.292, 7.139, 11.197], [11.524, 0.672, 7.167], [9.034, 10.009, 11.438], [11.842, 12.584, 1.022], [14.611, 2.501, 2.469], [9.825, 6.112, 14.295], [2.457, 3.681, 14.557], [9.498, 3.281, 14.633], [1.683, 13.23, 9.576], [2.39, 3.712, 8.954], [7.004, 2.023, 2.348], [2.872, 0.32, 11.281], [7.02, 3.51, 13.072], [0.438, 10.769, 7.546], [8.5, 0.19, 14.677], [11.507, 3.202, 11.787], [13.382, 9.475, 0.53], [5.49, 12.69, 13.926], [6.235, 10.332, 0.249], [3.615, 11.758, 12.097], [7.516, 0.85, 12.149], [8.957, 12.41, 13.063], [2.126, 14.359, 0.439], [14.689, 14.562, 2.834], [13.473, 5.317, 13.605], [14.772, 7.566, 2.014], [9.384, 12.852, 9.751]]}}, "structure_relaxed_by_dft": {"cubic_cell_side_angstrom": 15.091, "positions_angstrom": {"As": [[7.298, 11.534, 4.022], [0.47, 11.494, 0.856], [3.556, 13.863, 7.88], [2.764, 10.097, 8.715], [6.708, 7.916, 7.223], [6.256, 14.738, 2.192], [14.941, 14.881, 14.143], [10.197, 2.731, 3.99], [5.237, 7.476, 9.185], [3.214, 5.692, 5.211], [3.031, 7.747, 7.929], [10.077, 5.237, 4.127], [9.791, 9.956, 5.838], [4.107, 5.054, 1.871], [13.355, 4.575, 3.862], [12.588, 14.621, 4.324], [12.205, 12.658, 12.852], [12.639, 0.635, 10.983], [4.335, 9.323, 12.012], [10.548, 12.362, 6.087], [5.853, 5.21, 4.383], [5.664, 2.717, 4.665], [8.097, 13.921, 3.728], [2.505, 8.984, 2.133]], "S": [[11.684, 5.282, 2.489], [11.448, 10.618, 7.191], [11.915, 14.951, 12.947], [2.263, 10.231, 0.294], [5.471, 9.591, 10.064], [8.649, 8.227, 8.321], [12.048, 12.463, 4.344], [12.192, 3.097, 5.147], [2.279, 5.416, 3.158]], "Te": [[8.757, 4.622, 9.993], [12.064, 12.262, 10.21], [14.931, 12.617, 12.705], [10.202, 0.674, 9.581], [4.829, 3.384, 11.01], [4.034, 14.674, 3.666], [9.799, 11.643, 0.9], [8.218, 7.346, 10.619], [1.17, 4.584, 6.451], [3.68, 11.427, 6.224], [10.836, 8.996, 3.555], [4.292, 7.489, 0.798], [12.567, 7.209, 6.096], [7.466, 6.682, 13.669], [6.892, 5.291, 6.814], [13.743, 9.249, 4.638], [6.488, 11.659, 6.541], [7.371, 14.632, 6.14], [11.132, 9.316, 13.188], [8.791, 2.111, 6.136], [4.168, 1.132, 14.524], [11.346, 0.299, 2.023], [13.089, 4.546, 9.828], [3.339, 5.232, 12.675], [8.033, 5.781, 2.528], [10.785, 4.655, 8.182], [4.935, 11.416, 2.862], [1.772, 6.391, 10.483], [13.287, 2.824, 14.996], [14.557, 6.923, 8.024], [0.809, 0.689, 6.241], [5.592, 14.104, 9.628], [1.728, 9.248, 11.181], [13.705, 9.045, 9.68], [6.357, 1.592, 8.992], [0.551, 1.481, 12.278], [3.265, 2.233, 3.576], [0.767, 11.802, 3.5], [14.07, 14.4, 7.862], [1.05, 6.395, 14.694], [3.125, 1.414, 7.602], [7.907, 8.539, 3.189], [3.417, 8.384, 5.372], [12.066, 7.426, 11.376], [11.613, 0.532, 7.143], [8.676, 10.183, 12.245], [12.224, 13.0, 0.923], [14.739, 2.956, 2.206], [10.122, 6.207, 14.252], [2.782, 3.509, 15.042], [9.417, 3.484, 14.983], [1.609, 13.207, 9.588], [2.808, 4.115, 8.812], [6.957, 2.162, 2.41], [2.772, 0.146, 11.314], [7.089, 3.607, 13.263], [0.583, 10.887, 7.524], [8.734, 0.392, 14.892], [11.762, 3.006, 11.794], [13.778, 9.522, 0.541], [5.67, 12.782, 13.912], [6.22, 10.671, 0.453], [3.642, 11.848, 12.243], [7.487, 0.849, 12.458], [9.162, 12.756, 13.518], [2.116, 14.659, 0.474], [14.979, 14.395, 3.011], [13.772, 5.392, 13.777], [15.062, 7.66, 2.127], [9.462, 13.027, 9.828]]}}, "run_times": ["melt and quench on a learned NEP in LAMMPS, and an anneal on PET-MAD-S 1.6, 6 runs (97 to 103 atoms): 1,040 to 1,162 s each on 4 vCPUs (AMD EPYC).", "r²SCAN+rVV10 relaxation in VASP, 6 runs (97 to 103 atoms): 945 to 4,012 s each on 16 vCPUs (AMD EPYC, Intel Xeon).", "r²SCAN response to a field in VASP, with no result, 3 runs: 113 to 145 s each on 16 vCPUs (AMD EPYC, Intel Xeon).", "r²SCAN+rVV10 elastic constants in VASP, 5 runs (97 to 103 atoms): 918 to 2,038 s each on 16 vCPUs (AMD EPYC, Intel Xeon).", "HSE06 levels in VASP, 4 runs (97 to 103 atoms): 158 to 387 s each on 16 vCPUs (AMD EPYC, Intel Xeon).", "r²SCAN optical spectrum in VASP, 4 runs (97 to 103 atoms): 842 to 956 s each on 16 vCPUs (AMD EPYC, Intel Xeon).", "r²SCAN response to a field in VASP (103 atoms): 4,640 s on 16 vCPUs (AMD EPYC).", "r²SCAN+rVV10 force constants in VASP (103 atoms): 664 s on 16 vCPUs (AMD EPYC).", "r²SCAN+rVV10 elastic constants in VASP, with no result: 1,487 s on 16 vCPUs (AMD EPYC)."]}